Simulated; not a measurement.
{"site": "one of the stack's own Al–O bonds", "place": "0.1 Å into the amorphous SiO₂ from interface 1, the metal face, (0001), of Al₀.₂₅Ga₀.₇₅N under SiO₂", "stack": "SiO₂ on the polar faces of Al₀.₂₅Ga₀.₇₅N", "series": ["the reactions of one bond (at Al144–O154, one of the stack's own Al–O bonds) in a stack of SiO₂ on the polar faces of Al₀.₂₅Ga₀.₇₅N, by the reagent", "the step X–Y + H₂ → X–H + H–Y (X and Y are the bond's own atoms), at the bonds of one interface in a stack of SiO₂ on the polar faces of Al₀.₂₅Ga₀.₇₅N, at interface 1, the metal face, (0001), of Al₀.₂₅Ga₀.₇₅N under SiO₂"], "model": "The clean cell has 266 atoms and is 11.5 × 11.5 Å in the plane. It repeats 12 Å of Al₀.₂₅Ga₀.₇₅N and 13 Å of amorphous SiO₂, with no vacuum. In the plane the Al₀.₂₅Ga₀.₇₅N has r²SCAN's lattice constant of GaN (a = 3.184 Å). About a quarter of each plane's cations are Al, at random, but its band edges are an ordered alloy's. The film is one small, fully bonded network of about 2.3 g/cm³, which stands in for the glass. Interface 1 has nine Ga–O and three Al–O bonds to the film. Interface 2 has seven N–Si and four N–Ga bonds to the film, with four Ga atoms in the film beside it. Both faces' bonding was chosen by counting electrons, to fill every bond and to offset the crystal's polarisation. The cell has one threefold Al atom and three threefold O atoms. The cell began with the bonds of a model of SiO₂ on the polar faces of GaN. That is one of 48 networks that were annealed by switching bonds under a model of springs, with six H atoms on chosen sorts of site. The learned potential PET-MAD relaxed the lowest, and r²SCAN chose among eight for a low energy, a clean gap, a small field in the channel and a usual density. The cell was aged until 47 anneals and pushes with PET-MAD proposed nothing that r²SCAN put 0.01 eV lower. r²SCAN then relaxed its atoms and its period. A real interface has many local structures, and this is only one.", "method": "Plane-wave PAW DFT in our DFT code, with waves that fade out about a cutoff of 510 eV and end at 561, the one k-point (¼, ¼, ¼) and 0.01 eV of Gaussian smearing. A model of springs sketched routes for this step, with its possible partners and the sides from which they meet. A learned potential followed those, and proposed 2 routes. The meta-GGA r²SCAN took a single point at each one's top, and relaxed the ends of each, with all atoms free in a fixed lattice. It ran a climbing-image nudged elastic band of five inner images on 1 of them. The screened hybrid HSE06 then relaxed that route's ends and band again. The values in the double range-separated hybrid HISS are single points on HSE06's structures. The values in r²SCAN+rVV10 and the GGA RPBE are single points on r²SCAN's structures. The periodic images of each stage's fitted dipole are removed by this study's own model of layered dielectrics. Every functional's start, top and end were solved with a search for lower electronic states. This is one step at one site of one model, and another mechanism can be lower. The energies have no vibrations, tunnelling or temperature.", "known_errors": "Against 10 measured activation energies of H₂'s reaction with dangling bonds and of the H's loss, with zero-point terms, HSE06 was 0.35 eV off on average (16% of their size). That missed our marks, but beat predicting no change between like cases. The others' mean misses were: HISS 0.36 eV (17%), r²SCAN 0.39 eV (18%). At the Si and Ge of a channel, its barriers counted from H₂ in the gas were on average 0.33 eV too low (21%), and its energies to free an H atom 0.48 eV too high (18%). Some of the measured barriers count from H₂ dissolved in the oxide, which could move that first error by 0.1 eV (6%) either way. Those are all in Si, SiGe, SiC or SiO₂, and no other material's, passivant's or step's energy was checked. In 162 cases drawn at random, a wider search from another seed found a top over 0.1 eV lower in r²SCAN for 11, by up to 1.05 eV (65% of its barrier). In 124 cases, VASP's r²SCAN barrier on the same structures differed by 0.01 eV on average (0.9%).", "notes": ["In r²SCAN another route's start, with the reactants placed otherwise, lies 0.11 eV under this one's, so the barrier from there is that much higher."], "conventions": "The reaction energy is the end's less the start's. Each is this route's own local minimum, with the reactants or the products side by side, and their lowest form can lie well under it. Atoms keep their numbers in the clean stack, but for added ones and the site's own H, which follow those, and z runs across the layers. Each near atom is given in one periodic image, so a bond may cross the cell's edge. An IAO charge is an atom's charge in our DFT code's intrinsic atomic orbitals.", "bonds_in_HSE06": {"broken": ["H267–H268"], "formed": ["O154–H268"]}, "reverse_barrier_eV": {"HSE06": 0.12, "HISS": 0.16, "r²SCAN": 0.05, "r²SCAN+rVV10": 0.05, "RPBE": 0.04}, "eV over the neutral site alone and H₂ in the gas": {"start": {"HSE06": 0.2, "HISS": 0.05, "r²SCAN": 0.16, "r²SCAN+rVV10": 0.07, "RPBE": 0.66}, "top": {"HSE06": 0.73, "HISS": 0.66, "r²SCAN": 0.75, "r²SCAN+rVV10": 0.67, "RPBE": 1.24}, "end": {"HSE06": 0.62, "HISS": 0.5, "r²SCAN": 0.69, "r²SCAN+rVV10": 0.61, "RPBE": 1.2}}, "agreement_of_the_functionals": {"spread_of_the_barrier": "0.08 eV, or 15% of HSE06's barrier", "all_give_the_reaction_energy_one_sign": true}, "paths": {"HSE06": {"distance_along_it_angstrom": [0.0, 0.43, 0.81, 1.22, 1.72, 2.12, 2.54], "uncorrected_energy_eV": [0.0, 0.03, 0.13, 0.24, 0.38, 0.54, 0.42], "lengths_angstrom": {"Al144–O154": [3.28, 3.24, 3.25, 3.26, 3.21, 3.06, 3.09], "Al144–H267": [1.86, 1.85, 1.85, 1.84, 1.76, 1.63, 1.57], "O154–H268": [2.82, 2.64, 2.33, 2.07, 1.71, 1.28, 1.02], "H267–H268": [0.77, 0.77, 0.76, 0.77, 0.79, 0.95, 1.32]}}, "r²SCAN": {"distance_along_it_angstrom": [0.0, 0.45, 0.83, 1.33, 1.75, 2.23, 2.57], "uncorrected_energy_eV": [0.0, 0.02, 0.13, 0.28, 0.4, 0.59, 0.54], "lengths_angstrom": {"Al144–O154": [3.29, 3.25, 3.26, 3.26, 3.22, 3.06, 3.08], "Al144–H267": [1.86, 1.84, 1.84, 1.84, 1.77, 1.62, 1.57], "O154–H268": [2.87, 2.7, 2.4, 2.07, 1.77, 1.26, 1.04], "H267–H268": [0.77, 0.77, 0.76, 0.76, 0.79, 0.98, 1.27]}}}, "hydrogen's_vibrations_in_r²SCAN": {"moving_atoms_with_all_others_held": ["H267", "H268"], "harmonic_modes_per_cm": {"start": [388, 494, 589, 910, 1107, 3931], "top": ["310i", 467, 1141, 1507, 1882, 1927], "end": [506, 923, 1059, 1416, 2034, 2365], "H₂ in the gas": [4437]}, "zero_point_energy_to_add_eV": {"barrier": {"H": -0.031, "D": -0.022}, "top_over_H₂_in_the_gas": {"H": 0.15, "D": 0.11}, "reverse_barrier": {"H": -0.085, "D": -0.06}, "reaction_energy": {"H": 0.055, "D": 0.039}}}, "electrons_in_HSE06": {"gap of Al₀.₂₅Ga₀.₇₅N, eV": 3.72, "start": {"iao_charges": {"H267": 0.06, "H268": 0.11, "Al144": 1.11, "O154": -0.88}}, "top": {"iao_charges": {"H267": -0.12, "H268": 0.24, "Al144": 1.03, "O154": -0.81}}, "end": {"iao_charges": {"H267": -0.21, "H268": 0.33, "Al144": 0.94, "O154": -0.76}}}, "ends_in_HSE06": {"start": [{"atom": "H267", "bonds_angstrom": {"H268": 0.773, "Al144": 1.86}, "bond_angles_degrees": [85.3]}, {"atom": "H268", "bonds_angstrom": {"H267": 0.773}}, {"atom": "Al144", "bonds_angstrom": {"N131": 1.853, "N132": 1.856, "N126": 1.859, "H267": 1.86}, "bond_angles_degrees": [78.9, 111.2, 113.8, 114.6, 115.0, 118.2]}, {"atom": "O154", "bonds_angstrom": {"Si178": 1.6, "Ga142": 1.827}, "bond_angles_degrees": [166.7]}], "end": [{"atom": "H267", "bonds_angstrom": {"Al144": 1.571}}, {"atom": "H268", "bonds_angstrom": {"O154": 1.023}}, {"atom": "Al144", "bonds_angstrom": {"H267": 1.571, "N131": 1.869, "N132": 1.893, "N126": 1.932}, "bond_angles_degrees": [102.7, 105.3, 106.7, 111.1, 112.7, 116.9]}, {"atom": "O154", "bonds_angstrom": {"H268": 1.023, "Si178": 1.708, "Ga142": 2.101}, "bond_angles_degrees": [89.2, 90.0, 175.8]}]}, "near_atoms_in_HSE06_angstrom": {"start": {"H268": [1.34, 0.02, 0.26], "H267": [1.55, -0.69, 0.07], "O154": [-1.47, 0.25, 0.47], "Al144": [0.99, -0.24, -1.65], "Si178": [-0.65, -0.15, 1.79], "O263": [0.67, 0.82, 1.83], "N126": [-0.75, -0.77, -2.03], "Ga142": [-2.05, 0.56, -1.23], "O219": [-0.12, -1.67, 1.71], "N132": [1.37, 1.54, -2.03], "Ga137": [0.16, 2.96, -1.48], "Al141": [-1.28, -2.52, -1.76], "N131": [2.28, -1.51, -2.02], "O223": [-1.47, 0.03, 3.15], "O229": [1.63, -3.23, 0.62], "O261": [3.17, 1.86, 0.28], "Si181": [1.82, 1.44, 2.81], "Ga143": [1.78, -3.29, -1.22], "Ga139": [3.18, 2.09, -1.48], "Ga111": [-0.8, -0.73, -4.01], "O241": [4.19, -0.6, 0.44], "Si204": [4.11, 0.87, 1.11], "Ga147": [4.09, -0.97, -1.34], "Ga117": [1.38, 1.57, -4.01], "N99": [1.0, -0.28, -4.61], "Al116": [2.29, -1.54, -3.94]}, "top, those over 0.1 Å from the start": {"H268": [0.0, 0.0, 0.0], "H267": [0.93, -0.2, -0.04], "O154": [-1.18, 0.23, 0.44], "Si178": [-0.57, -0.18, 1.94], "O263": [0.76, 0.72, 2.01], "O219": [-0.15, -1.73, 1.89], "O223": [-1.58, 0.1, 3.12], "Si181": [1.95, 1.43, 2.86]}, "end, those over 0.1 Å from the start": {"H268": [-0.32, 0.04, 0.05], "H267": [0.96, -0.25, -0.02], "O154": [-1.23, 0.21, 0.5], "Si178": [-0.54, -0.2, 2.0], "O263": [0.76, 0.74, 2.05], "Ga142": [-2.08, 0.56, -1.39], "O219": [-0.13, -1.74, 1.94], "O223": [-1.58, 0.09, 3.15], "Si181": [1.97, 1.44, 2.86], "Si204": [4.16, 0.89, 1.01]}}, "run_times": ["r²SCAN relaxation in our DFT code (266 atoms): 43 s on 16 vCPUs (AMD EPYC).", "r²SCAN single point with a search for lower states in our DFT code, 4 runs (266 to 268 atoms): 146 to 257 s each on 16 vCPUs (AMD EPYC, Intel Xeon, Intel Xeon 6975P-C).", "sketches of the reaction's routes from a model of springs: 4 s on 2 vCPUs (AMD EPYC).", "searches for saddles and their ends with a learned potential, and not DFT (268 atoms): 78 s on one shared H100.", "r²SCAN single point in our DFT code, 2 runs (268 atoms): 39 to 49 s each on 16 vCPUs (AMD EPYC).", "r²SCAN relaxation of a reaction's end in our DFT code, 4 runs (268 atoms): 93 to 369 s each on 16 vCPUs (AMD EPYC, Intel Xeon).", "r²SCAN elastic band in our DFT code (268 atoms): 1,329 s on 16 vCPUs (AMD EPYC 9755).", "HSE06 relaxation in our DFT code (266 atoms): 25 s on one H100.", "HSE06 single point with a search for lower states in our DFT code (266 atoms): 35 s on one H200.", "HSE06 relaxation of a reaction's end in our DFT code, 2 runs (268 atoms): 488 to 533 s each on 16 vCPUs (Intel Xeon).", "HSE06 elastic band in our DFT code (268 atoms): 5,416 s on 32 vCPUs (Intel Xeon).", "HSE06 single point with a search for lower states in our DFT code, 3 runs (268 atoms): 725 to 806 s each on 32 vCPUs (AMD EPYC).", "HISS single point with a search for lower states in our DFT code, 3 runs (268 atoms): 739 to 984 s each on 32 vCPUs (AMD EPYC, Intel Xeon).", "HISS single point with a search for lower states in our DFT code (266 atoms): 73 s on one H100.", "RPBE single point with a search for lower states in our DFT code, 4 runs (266 to 268 atoms): 88 to 171 s each on 16 vCPUs (AMD EPYC, Intel Xeon).", "r²SCAN+rVV10 single point with a search for lower states in our DFT code, 4 runs (266 to 268 atoms): 160 to 434 s each on 16 vCPUs (AMD EPYC, Intel Xeon).", "r²SCAN displacements of hydrogen in our DFT code, 3 runs (268 atoms): 292 to 502 s each on 16 vCPUs (AMD EPYC, Intel Xeon 6975P-C)."]}